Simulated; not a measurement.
{"formula": "SrH2", "space_group": "Pnma", "property": "relaxed structure and ground state", "method": {"name": "revPBE", "program": "dft", "in_general": "The crystal is relaxed with density functional theory in a plane-wave PAW code, using revPBE, a GGA functional, with spin. DFT starts from a learned potential's guess (PET-MAD or PET-OMat) where that lies near the starting structure, and from the starting structure too where the guess goes far. A few collinear magnetic orders are tried wherever a moment survives, and the relaxation keeps the starting symmetry unless such an order lowers it. All this is at 0 K, for perfectly ordered crystals, without zero-point energy, spin–orbit coupling, a Hubbard U or long-range dispersion forces."}, "values": {"volume_Å3_per_atom": 15.44, "density_g_per_cm3": 3.21, "formation_energy_eV_per_atom": -0.468, "band_gap_eV": 3.27, "least_direct_gap_eV": 3.94, "magnetic_order": "none"}, "structure": {"cell": {"a": 6.444, "b": 3.902, "c": 7.37}, "sites": [["Sr", "4c", 0.2393, 0.25, 0.11], ["H", "4c", 0.3562, 0.25, 0.4273], ["H", "4c", 0.474, 0.25, 0.8241]], "relaxed_in": "revPBE", "starting_structure": "a measured one, of the deuterated compound, from the Crystallography Open Database", "before_relaxation": {"space_group": "Pnma", "cell": {"a": 6.361, "b": 3.857, "c": 7.303}, "sites": [["Sr", "4c", 0.2393, 0.25, 0.1105], ["H", "4c", 0.37, 0.25, 0.42], ["H", "4c", 0.45, 0.25, 0.83]]}}, "measured": ["Measured at 293 K: a = 6.361 Å, b = 3.857 Å and c = 7.303 Å (European Journal of Solid State and Inorganic Chemistry 33, 453, 1996; COD 4030810). That crystal had deuterium in place of hydrogen. The relaxed volume is 3.4% larger. In the measured cell, the relaxed fractional coordinates put every atom but H within 0.01 Å of its measured place, and every H within 0.16 Å."], "notes_on_the_results": {"notes": ["Relaxed SrH₂: space group Pnma, 12 atoms in the primitive cell, 15.44 Å³ per atom, 3.21 g/cm³", "Neighbours: Sr has 9 H at 2.45 to 2.86 Å. H1 has 4 Sr (2 at 2.45, 1 at 2.46 and 1 at 2.48 Å). H2 has 5 Sr (1 at 2.59, 2 at 2.73 and 2 at 2.86 Å). The shortest Sr–Sr distance is 3.83 Å.", "DFT ends in this structure both from the starting structure and from a learned potential's guess.", "Formation energy: −0.468 eV per atom, from fcc Sr (space group Fm-3m, ferromagnetic in revPBE, unlike the real metal) and H₂ molecules.", "Magnetism: no moments survive from a start with parallel spins.", "Band gap (revPBE): 3.27 eV, indirect, from a point near k = (0, 0, 0.17) to a point near k = (0.43, 0.37, 0.01). The least direct gap is 3.94 eV, at a point near k = (0, 0, 0.29). Here k is in the reciprocal axes of the conventional cell."]}, "run_times": {"this_calculation": ["revPBE single point, 3 runs (12 atoms): from 5 s (54 k-points, spin-polarised) to 7 s (224 k-points) on 4 vCPUs (Intel Xeon), summing to 18 s.", "revPBE relaxation, 2 runs (12 atoms): 5 s (45 k-points, 4 steps) and 6 s (54 k-points, 5 steps) on 4 vCPUs (Intel Xeon).", "revPBE single point with band energies, 4 runs (12 atoms, 54 k-points): from 3 s (bands at 15 k-points) to 8 s (bands at 88 k-points) on 4 vCPUs (Intel Xeon), summing to 20 s.", "Together these used 3.3 vCPU-minutes."]}}